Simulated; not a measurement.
{"material": "amorphous Al₀.₆Ti₀.₄O₁.₇ on GaSb", "family": "amorphous insulators on silicon, germanium and other cubic channels", "design": {"channel": "GaSb", "host": "Al", "guest": "Ti", "share": 0.4, "nitrogen": 0}, "what": "one cell of amorphous Al₀.₆Ti₀.₄O₁.₇", "formula": "Al26Ti17O73", "method": "Quenched from the melt with the learned potential PET-MAD, which also gave the vibrations, and relaxed with its cell in r²SCAN (our DFT code). The gap with vibrations is from one snapshot, so its difference from the gap at rest is noisy. A gap is at Γ. It passes over one filled level for every 20 anions, and up to as many empty ones that are spread over fewer than ten atoms. The optical permittivity is from r²SCAN in VASP.", "check_against_measurements": {"summary": "This method failed its check, against internal photoemission from one group on 12 channels and photoemission from seven groups on silicon. Between channels, a change in the insulator's conduction edge over the channel's valence edge was 0.68 eV off (root mean square), where 0.5 was allowed and predicting no change gives 0.70. A change of insulator was 0.69 eV off for electrons, against 0.64, and 0.87 for holes, against 0.92. Without silica, both were about twice as far off as predicting no change. Against internal photoemission, the conduction edges of insulators other than silica lay 0.5 eV too low on silicon, on average, and 0.5 eV too high on germanium. Barriers for holes were 0.7 eV too high on average, and Al₂O₃'s and HfO₂'s on silicon 0.9 to 2.3 eV too high. Nine of the alloy channels weren't compared, SiGe among them. The channel's gap, which the barrier for electrons subtracts, is unchecked, as are the density, the permittivity and the bonds.", "properties": {}}, "caveats": ["By our own rule, a cell is partly crystallised if its cations' strongest Bragg peak is over half a perfect crystal's. Glassy ones have 0.15 to 0.4 of it, and some lie between.", "The hybrid's gaps of these glasses can miss those of real films by about 2 eV either way. Silica's is 9.9 eV against a measured 8.9 (Afanas'ev and Stesmans, 2000)."], "quench_ps": 13.8, "partly_crystallised": false, "density_g_cm3": 3.142, "optical_permittivity_zz": 3.44, "gap_ev": {"r2scan": 3.526, "hse06": 4.796, "dielectric_dependent_pbe0": 5.985, "dielectric_dependent_pbe0_with_vibrations": 5.663}, "cations": {"Al": {"anions_around": 4.538, "median_bond_angstrom": 1.796}, "Ti": {"anions_around": 5.294, "median_bond_angstrom": 1.921}}, "largest_force_left_ev_angstrom": 0.032, "structure_from_learned_potential": {"lattice_angstrom": [[11.243, 0.0, 0.0], [0.0, 11.243, 0.0], [0.0, 0.0, 11.243]], "sites_fractional": [["O", 0.5299, 0.5895, 0.5142], ["O", 0.8996, 0.2922, 0.6001], ["O", 0.1677, 0.2805, 0.9002], ["O", 0.3493, 0.5523, 0.913], ["Al", 0.0374, 0.5983, 0.1132], ["O", 0.8334, 0.0635, 0.2294], ["O", 0.7883, 0.8405, 0.274], ["Al", 0.3015, 0.9886, 0.817], ["Ti", 0.5839, 0.0316, 0.522], ["Al", 0.366, 0.0905, 0.6078], ["O", 0.2984, 0.5703, 0.2257], ["Al", 0.7143, 0.918, 0.9069], ["Al", 0.0085, 0.5703, 0.8775], ["O", 0.3943, 0.7522, 0.6434], ["Al", 0.7813, 0.9084, 0.6385], ["O", 0.8094, 0.9294, 0.4754], ["Al", 0.7849, 0.6783, 0.7328], ["Ti", 0.1445, 0.3362, 0.0415], ["Al", 0.3888, 0.46, 0.7953], ["Al", 0.4999, 0.8494, 0.717], ["O", 0.8697, 0.3587, 0.3561], ["O", 0.3671, 0.3204, 0.7202], ["O", 0.7151, 0.3742, 0.2114], ["O", 0.7398, 0.569, 0.1273], ["Al", 0.2873, 0.7488, 0.1985], ["Ti", 0.8206, 0.4977, 0.2799], ["O", 0.3181, 0.5585, 0.6942], ["O", 0.7307, 0.5986, 0.8774], ["O", 0.1096, 0.4292, 0.3708], ["O", 0.0199, 0.299, 0.1568], ["O", 0.6084, 0.894, 0.6066], ["Al", 0.6992, 0.4507, 0.8044], ["O", 0.4141, 0.1799, 0.0986], ["Ti", 0.3793, 0.6204, 0.5483], ["Ti", 0.0496, 0.8067, 0.7715], ["O", 0.2366, 0.6314, 0.4501], ["Ti", 0.6783, 0.2878, 0.3502], ["Ti", 0.4174, 0.3108, 0.1806], ["O", 0.9481, 0.1151, 0.0161], ["O", 0.5922, 0.9784, 0.3579], ["O", 0.6965, 0.2931, 0.7377], ["O", 0.742, 0.0718, 0.6378], ["O", 0.2923, 0.3918, 0.0819], ["O", 0.0512, 0.9036, 0.9261], ["O", 0.0829, 0.176, 0.3365], ["Al", 0.3089, 0.0391, 0.1192], ["Ti", 0.9475, 0.0345, 0.8709], ["O", 0.9339, 0.6863, 0.7847], ["O", 0.5311, 0.2747, 0.2998], ["O", 0.9505, 0.4477, 0.8008], ["O", 0.2489, 0.8921, 0.1155], ["O", 0.2838, 0.1942, 0.5106], ["Ti", 0.0817, 0.6612, 0.5102], ["Al", 0.7507, 0.0011, 0.3461], ["O", 0.6461, 0.1481, 0.0557], ["O", 0.7317, 0.5379, 0.6693], ["Ti", 0.0225, 0.118, 0.1592], ["O", 0.5013, 0.4505, 0.1063], ["O", 0.7783, 0.0588, 0.8699], ["O", 0.7149, 0.1476, 0.4316], ["O", 0.934, 0.6505, 0.0078], ["Al", 0.8566, 0.924, 0.1586], ["Al", 0.5008, 0.0833, 0.9982], ["O", 0.8109, 0.8633, 0.0199], ["Al", 0.6557, 0.4405, 0.0841], ["O", 0.4232, 0.0012, 0.4879], ["O", 0.1359, 0.3308, 0.6564], ["O", 0.3393, 0.4421, 0.4961], ["O", 0.5381, 0.1886, 0.8705], ["O", 0.5143, 0.1716, 0.6101], ["O", 0.9587, 0.5487, 0.2345], ["O", 0.1318, 0.7163, 0.1391], ["O", 0.2973, 0.3135, 0.2963], ["O", 0.0119, 0.9396, 0.1644], ["Al", 0.1061, 0.8597, 0.07], ["Al", 0.2783, 0.3322, 0.5883], ["Al", 0.5261, 0.2723, 0.7356], ["Ti", 0.7668, 0.681, 0.0121], ["O", 0.4672, 0.9586, 0.1358], ["O", 0.7586, 0.5949, 0.403], ["Al", 0.9935, 0.4061, 0.6586], ["Ti", 0.301, 0.6974, 0.803], ["O", 0.3192, 0.0616, 0.2839], ["Al", 0.6726, 0.5282, 0.5242], ["O", 0.0847, 0.4887, 0.0105], ["Al", 0.1426, 0.2138, 0.7638], ["O", 0.1404, 0.6607, 0.8467], ["O", 0.5405, 0.4328, 0.7875], ["O", 0.3683, 0.8097, 0.3156], ["Al", 0.4316, 0.9507, 0.3244], ["Ti", 0.6964, 0.2023, 0.9233], ["O", 0.423, 0.984, 0.7199], ["Al", 0.3668, 0.5413, 0.0727], ["O", 0.8011, 0.7484, 0.589], ["O", 0.2443, 0.1029, 0.7221], ["O", 0.3869, 0.7027, 0.0799], ["O", 0.7137, 0.8198, 0.7843], ["O", 0.1717, 0.1303, 0.1069], ["O", 0.618, 0.7515, 0.0407], ["O", 0.2277, 0.8517, 0.7977], ["Ti", 0.2558, 0.477, 0.3552], ["O", 0.5685, 0.9546, 0.9308], ["O", 0.6724, 0.3702, 0.4926], ["O", 0.3484, 0.0309, 0.9564], ["Al", 0.0159, 0.318, 0.315], ["Ti", 0.7602, 0.227, 0.5958], ["Al", 0.2408, 0.1737, 0.3589], ["O", 0.7103, 0.3734, 0.9527], ["O", 0.0151, 0.5354, 0.5737], ["O", 0.0074, 0.142, 0.7791], ["Ti", 0.4831, 0.8287, 0.0249], ["O", 0.9251, 0.9167, 0.7327], ["O", 0.9797, 0.7344, 0.4044], ["O", 0.4431, 0.7789, 0.8563], ["O", 0.1023, 0.7725, 0.6203], ["Ti", 0.8279, 0.7661, 0.4222]]}, "structure_after_r2scan": {"lattice_angstrom": [[11.344, -0.017, -0.124], [-0.017, 11.092, -0.084], [-0.124, -0.084, 11.27]], "sites_fractional": [["O", 0.5289, 0.5914, 0.5142], ["O", 0.8976, 0.2905, 0.5996], ["O", 0.1736, 0.281, 0.8951], ["O", 0.3481, 0.5508, 0.9126], ["Al", 0.0369, 0.5946, 0.116], ["O", 0.8217, 0.0638, 0.2309], ["O", 0.7901, 0.8374, 0.2755], ["Al", 0.3033, 0.9894, 0.8154], ["Ti", 0.5822, 0.0279, 0.5223], ["Al", 0.366, 0.0895, 0.6064], ["O", 0.2957, 0.5668, 0.2224], ["Al", 0.7149, 0.922, 0.9102], ["Al", 0.0105, 0.5697, 0.8793], ["O", 0.3906, 0.7538, 0.6438], ["Al", 0.7794, 0.9089, 0.6405], ["O", 0.8045, 0.9297, 0.4779], ["Al", 0.7854, 0.681, 0.7355], ["Ti", 0.1483, 0.3325, 0.0382], ["Al", 0.3864, 0.4598, 0.7939], ["Al", 0.4987, 0.8487, 0.717], ["O", 0.8718, 0.3547, 0.3541], ["O", 0.366, 0.3191, 0.717], ["O", 0.7142, 0.3734, 0.212], ["O", 0.743, 0.5695, 0.1304], ["Al", 0.2851, 0.7496, 0.1962], ["Ti", 0.8225, 0.496, 0.2805], ["O", 0.3155, 0.5592, 0.6935], ["O", 0.7327, 0.6027, 0.8774], ["O", 0.1124, 0.425, 0.3753], ["O", 0.0241, 0.3, 0.1551], ["O", 0.605, 0.89, 0.6074], ["Al", 0.6932, 0.4563, 0.804], ["O", 0.4213, 0.1762, 0.1007], ["Ti", 0.379, 0.6207, 0.5478], ["Ti", 0.0498, 0.806, 0.7728], ["O", 0.235, 0.6314, 0.4504], ["Ti", 0.6799, 0.2861, 0.3502], ["Ti", 0.4186, 0.3116, 0.1823], ["O", 0.9546, 0.119, 0.0149], ["O", 0.5895, 0.9718, 0.36], ["O", 0.6944, 0.2972, 0.7376], ["O", 0.737, 0.0721, 0.6402], ["O", 0.296, 0.3876, 0.0778], ["O", 0.0482, 0.9028, 0.927], ["O", 0.0868, 0.1741, 0.3302], ["Al", 0.3156, 0.0369, 0.1184], ["Ti", 0.9481, 0.0363, 0.8694], ["O", 0.9346, 0.686, 0.787], ["O", 0.5315, 0.2781, 0.3019], ["O", 0.9576, 0.4445, 0.8001], ["O", 0.2445, 0.8938, 0.1131], ["O", 0.283, 0.1923, 0.5083], ["Ti", 0.0812, 0.6603, 0.5096], ["Al", 0.746, 0.9978, 0.3469], ["O", 0.6455, 0.1597, 0.0513], ["O", 0.7283, 0.5404, 0.6702], ["Ti", 0.0348, 0.1199, 0.1554], ["O", 0.5016, 0.4514, 0.1085], ["O", 0.7798, 0.0625, 0.8731], ["O", 0.7115, 0.1456, 0.4333], ["O", 0.9347, 0.6488, 0.01], ["Al", 0.856, 0.9258, 0.1634], ["Al", 0.5016, 0.0939, 0.9871], ["O", 0.8098, 0.8639, 0.0234], ["Al", 0.6542, 0.4421, 0.0867], ["O", 0.4227, 0.9975, 0.488], ["O", 0.1354, 0.3294, 0.6517], ["O", 0.3398, 0.4411, 0.4955], ["O", 0.5385, 0.1922, 0.8646], ["O", 0.5132, 0.1718, 0.6076], ["O", 0.9613, 0.5433, 0.2361], ["O", 0.1292, 0.7165, 0.1425], ["O", 0.2978, 0.3132, 0.2932], ["O", 0.0106, 0.9422, 0.1656], ["Al", 0.102, 0.8586, 0.0709], ["Al", 0.2762, 0.3325, 0.5856], ["Al", 0.5255, 0.2755, 0.7311], ["Ti", 0.7687, 0.6825, 0.0161], ["O", 0.4631, 0.9451, 0.1461], ["O", 0.758, 0.5931, 0.4041], ["Al", 0.9944, 0.4056, 0.6571], ["Ti", 0.3001, 0.6975, 0.8051], ["O", 0.3224, 0.0609, 0.2826], ["Al", 0.6714, 0.5308, 0.5234], ["O", 0.0877, 0.4876, 0.0118], ["Al", 0.1432, 0.2128, 0.759], ["O", 0.1407, 0.6608, 0.8478], ["O", 0.5371, 0.4374, 0.7846], ["O", 0.3613, 0.805, 0.32], ["Al", 0.4303, 0.9449, 0.3235], ["Ti", 0.6982, 0.2093, 0.9204], ["O", 0.4242, 0.9858, 0.7219], ["Al", 0.3661, 0.5399, 0.072], ["O", 0.8007, 0.7483, 0.5912], ["O", 0.2441, 0.1007, 0.7186], ["O", 0.3844, 0.7031, 0.0799], ["O", 0.7148, 0.8244, 0.7854], ["O", 0.1805, 0.1356, 0.102], ["O", 0.6183, 0.7463, 0.0418], ["O", 0.2273, 0.8526, 0.8005], ["Ti", 0.2549, 0.4787, 0.3549], ["O", 0.5717, 0.9572, 0.9408], ["O", 0.6742, 0.371, 0.4924], ["O", 0.3539, 0.0294, 0.956], ["Al", 0.0164, 0.3176, 0.3126], ["Ti", 0.7577, 0.2285, 0.5965], ["Al", 0.2437, 0.1732, 0.3558], ["O", 0.7076, 0.3807, 0.9524], ["O", 0.0128, 0.5347, 0.5716], ["O", 0.0092, 0.1426, 0.7784], ["Ti", 0.4855, 0.8274, 0.0274], ["O", 0.9244, 0.9173, 0.733], ["O", 0.9776, 0.7347, 0.4061], ["O", 0.4447, 0.7791, 0.8559], ["O", 0.102, 0.7722, 0.6218], ["Ti", 0.827, 0.7643, 0.4248]]}, "run_times": ["r²SCAN and HSE06 on the channel's crystal in our DFT code (8 atoms): 64 s on 16 vCPUs (AMD EPYC).", "melt, quench and vibrations of the glass with PET-MAD, 6 runs (116 atoms): 2,642 to 3,675 s each on 4 vCPUs (AMD EPYC).", "r²SCAN relaxation of the glass in our DFT code, 6 runs (116 atoms): 158 to 396 s each on 16 vCPUs (AMD EPYC, Intel Xeon).", "levels of the glass in our DFT code, once with HSE06 and twice with dielectric-dependent PBE0, 6 runs (116 atoms): 231 to 496 s each on 16 vCPUs (AMD EPYC, Intel Xeon).", "melt and quench of the insulator on the channel with PET-MAD, 10 runs (270 atoms): 803 to 1,779 s each on 16 vCPUs (AMD EPYC, Intel Xeon).", "r²SCAN relaxation of the stack in our DFT code, 10 runs (270 atoms): 273 to 785 s each on 16 vCPUs (AMD EPYC, Intel Xeon)."]}